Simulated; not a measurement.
{"step": "Co(tmeda)Cl2* → Co(tmeda)Cl* + Cl*", "covered_by": "Cl*, 12 in the cell, or 8.1 a nm²", "abbreviations": {"tmeda": "tetramethylethylenediamine, C6H16N2"}, "face": "CoSi₂(111)", "about": "Part of a network of reactions for the thermal atomic layer deposition of CoSi2 on itself. The slab was cut from the crystal at rev-vdW-DF2's lattice (a = 5.349 Å), and is 10.7 Å thick, with its lowest 50% of atoms held and Si outermost. In rev-vdW-DF2 it had the lowest surface energy of 18 endings of 9 low-index faces that aren't polar, each in its smallest cell, at chemical potentials midway between those of the film's equilibria with its two neighbouring solids. In rev-vdW-DF2's tests of this slab with Cl, CO and an adatom, a finer k-mesh than the energies' moved an energy of adsorption by up to 0.02 eV (1.6%), a wider cell (where the site was the same) by 0.01 eV (1.2%), and more held layers by 0.09 eV (7.5%), where the percentages are of those energies' mean size.", "method": "Plane-wave PAW DFT in our DFT code. rev-vdW-DF2 made the structures and vibrations, from starts that learned potentials proposed, and r²SCAN+rVV10, optB88-vdW and RPBE are single points on those structures. optB88-vdW is close kin to rev-vdW-DF2, so their agreement shows little. RPBE has no dispersion, so it binds large fragments too weakly, to the slab and to each other. A star marks what is adsorbed. Energies are electronic, with no zero-point energy unless they say so. PET-MAD ran with D3 dispersion. The slab is Co48Si96, with its lowest 72 atoms held, in a cell of 1.49 nm² by 32.5 Å, with a dipole correction. Its k-mesh is 2×2 shifted for structures and 3×3 shifted for energies, which are extrapolated from a Gaussian smearing of 0.2 eV. Each energy had a search for lower electronic states. rev-vdW-DF2's also tested for a magnet, and the other methods have spin only where it found one. In a bond or a structure the slab's atoms are marked (s) and the layer's (l), and z is from the slab's highest atom under the layer alone. Atoms count as bonded within 1.22 times the sum of their covalent radii plus 0.1 Å, and hollows of different stacking aren't told apart. Wavenumbers are with the slab held still, so by the reduced mass the stretch of a bond to one of its atoms is too low, by up to about half where that atom is much the lighter. The layer is held still too, so the stretch of a heavy atom's bond to one of its light atoms can be several times too low. The layer's copies are spectators, and whatever the equation names is added to them. Every structure has that same count, which stay whole on the slab but are arranged anew, and its energy is taken against the layer alone, as its own search arranged it, which needn't be the lowest way. What is added can squeeze the spectators into the rest of a small cell, which can cost more than on a wide face at this coverage. Only a metal atom that is added, bare or in a complex, may bond to spectators, and not if one of its ligands is their like. Any other bond to one counts as another species, and so as another step. Whether such a layer would form, or last at a process's temperature, isn't tested here. Each reactant and product is at its lowest found, in a cell of its own with the whole layer. But Co(tmeda)Cl2* was sought by landing the free molecule, so a lower form may lie behind a barrier. A path may pass through such a form, and the values still count from the given one.", "the_layer_alone_in_rev-vdW-DF2": {"copies_by_their_bonds": {"Cl to 1 Si": 12}, "it_rebuilds_the_face": "It moves atoms of the slab by up to about 0.9 Å."}, "search": "The learned potential PET-MAD began 18 scans and 40 guesses with the bonds half made, tried tops in 112 further arrangements of the spectators, and refined the lowest. A further search put DFT's top on the clean face among the spectators. Another search began from a low pose of Co(tmeda)Cl2* that DFT had relaxed. DFT tried only the lowest few paths, and a lower one may exist. Moves between sites, of the spectators too, are taken to be faster than the step.", "known_errors": ["Against 15 barriers of small molecules on Ru, Rh, Ir and NiAl, derived from measurements (three are those of functionals that match molecular beams, one of them RPBE), the mean absolute error was 0.41 eV (46% of the mean size) in rev-vdW-DF2, 0.50 (55%) in r²SCAN+rVV10, 0.35 (39%) in optB88-vdW and 0.16 (18%) in RPBE. On average rev-vdW-DF2 put the 7 from the gas 0.56 eV (77%) too low, the 5 splittings on the surface 0.29 eV (31%) too low and the 3 recombinations 0.28 eV (22%) too high. In rev-vdW-DF2, 29 differences between them of over 0.2 eV (0.87 on average) were 58% off, and 86% had the right sign. So rev-vdW-DF2 missed our pass mark (0.2 eV and 25%, with differences under 50% off and 85% right in sign). RPBE met it. Trends between faces are barely tested. No measured case had a halogen, a precursor or a large ligand, or was on Mo or a silicide.", "In all 26 whole reactions that were checked against tabulated enthalpies (of metal halides, carbonyls and RuO₄), all four methods put the way from the gaseous precursor to the film too far uphill, by a mean 1.6 to 1.9 eV a molecule (47% to 57% of the mean size). Their spread doesn't show this error, and how it's shared among the steps is unknown.", "That check is of clean faces. Among spectators only two values were checked, water's binding among O on Ru and CO's barrier to burning among O on Rh (with 0.44 of a layer, against the measured 0.5), and the mean absolute error was 0.18 eV (20% of the mean size) in rev-vdW-DF2, 0.33 (37%) in r²SCAN+rVV10, 0.18 (21%) in optB88-vdW and 0.27 (30%) in RPBE. These are too few for a pass.", "A lower arrangement may exist. A fragment that is no step's reactant has seldom had such a start.", "Of 161 random states and tops on covered faces, a search twice as long from another seed found one lower by over 0.1 eV for 29 (18%), by 1.12 eV at most, and only a higher one for 25. It found one for 1 of the 2 that had none.", "In 14 random cases with no spin in the narrower cells, VASP's r²SCAN+rVV10 gave the saddles' heights over their two ends within 0.008 eV of this program's on average (1.0% of their mean size), and 0.04 eV at worst."], "outcome": "On the lowest proposed path DFT couldn't converge this step's saddle, so the barrier is only an estimate, which may be too high or too low. The top is no stationary point: DFT relaxed it with its reacting coordinates held where PET-MAD's path was highest, and with springs on any other bond within the adsorbate that was about to part. Its distances from the slab were held too, as a first relaxation slid away from that point or was otherwise unsound. ", "top_above_the_reactants_eV": {"clean": {"rev-vdW-DF2": 0.09, "r²SCAN+rVV10": 0.07, "optB88-vdW": 0.1, "RPBE": 0.07}}, "top_above_the_free_molecule_eV": {"clean": {"rev-vdW-DF2": -2.26, "r²SCAN+rVV10": -2.23, "optB88-vdW": -2.25, "RPBE": -0.23}}, "in_rev-vdW-DF2": {"apart": {"Co(tmeda)Cl2*": "it lies clear of the slab"}, "at_the_top": {"bonds_to_the_slab_Å": {"Cl27–Si(s)": [2.15]}, "own_bonds_Å": {"Co1–N6": 2.04, "C2–N6": 1.48, "N6–C7": 1.49, "N6–C11": 1.51, "C11–C14": 1.53, "Co1–N17": 2.04, "C14–N17": 1.49, "N17–C18": 1.47, "N17–C22": 1.48, "Co1–Cl26": 2.12}, "bader_charge_e": -0.04, "bader_charges_e": {"Co1": 0.95, "C2": 0.3, "N6": -0.96, "C7": 0.28, "C11": 0.28, "C14": 0.29, "N17": -0.97, "C18": 0.3, "C22": 0.29, "Cl26": -0.58, "Cl27": -0.72}, "work_function_eV": {"the_layer_alone": 5.96, "with_it": 4.09}, "moment_of_the_cell_μB": 2.8, "wavenumbers_cm-1": "32i 21 35 40 48 69 80 95 114 124 150 163 178 187 213 224 239 251 265 272 301 305 358 393 412 427 437 459 500 575 743 775 917 925 967 983 1003 1023 1027 1078 1081 1106 1147 1171 1187 1214 1234 1258 1277 1336 1362 1390 1393 1415 1420 1429 1430 1431 1435 1442 1448 1450 1453 1458 1460 2904 2907 2909 2919 2920 2960 2999 3001 3008 3020 3021 3027 3039 3044 3084 3099", "to_the_nearest_spectators_Å": ["H24–Cl(l) 2.75", "Cl27–Cl(l) 3.01", "Cl27–Cl(l) 3.13"], "structure_Å": "Co1 0.00 0.00 5.16; C2 0.94 -2.07 6.87; H3 1.94 -1.61 6.81; H4 0.35 -1.53 7.62; H5 1.05 -3.12 7.18; N6 0.29 -1.98 5.54; C7 1.16 -2.68 4.56; H8 0.72 -2.64 3.56; H9 2.14 -2.20 4.53; H10 1.28 -3.74 4.85; C11 -1.09 -2.59 5.60; H12 -1.33 -2.80 6.65; H13 -1.10 -3.56 5.06; C14 -2.16 -1.68 4.98; H15 -3.17 -2.07 5.24; H16 -2.08 -1.69 3.89; N17 -2.00 -0.28 5.43; C18 -2.38 -0.11 6.85; H19 -1.81 -0.79 7.49; H20 -3.46 -0.30 6.99; H21 -2.16 0.92 7.15; C22 -2.80 0.67 4.62; H23 -2.56 1.70 4.95; H24 -2.53 0.57 3.56; H25 -3.88 0.48 4.74; Cl26 0.61 2.01 5.41; Cl27 -0.15 -0.36 2.48; Si(s) -0.58 0.37 0.50; Cl(l) -4.19 -1.01 2.04; Cl(l) -1.53 2.08 1.38; Cl(l) 2.87 -1.07 2.01"}}, "notes": ["Co(tmeda)Cl2* is bound differently on the clean face (Co to 1 Co and 2 Si; N to 1 Si; Cl to 1 Si (×2)), so the two faces' values are of unlike states.", "The two faces' tops are bound in unlike ways, so their difference includes a change of path."], "doubts": ["Some of these results are doubtful; see the notes after them."], "notes_on_the_results": {"doubts": ["Co(tmeda)Cl2*, with the layer, moves an atom of the slab by about 0.95 Å, so it doesn't simply lie on the face as that was cut.", "In rev-vdW-DF2 2 of 6 starts of Co(tmeda)Cl2* on the clean face didn't stay as they were. The lowest of those became Co(tmeda)Cl* + Cl*, 0.12 eV above the given state, which may be short-lived.", "The top, with the layer, moves an atom of the slab by about 1.37 Å, so it doesn't simply lie on the face as that was cut."]}, "run_times": ["a search for a fragment's layers with the learned potential PET-MAD (168 atoms): 7,749 s on 16 vCPUs (AMD EPYC).", "anneals by molecular dynamics, and relaxations with a learned potential, and not DFT (156 atoms): 83 s on one shared H100.", "relaxations with a learned potential, and not DFT (156 atoms): 1 s on one shared H100.", "rev-vdW-DF2 relaxation of a slab in our DFT code, 5 runs (156 atoms): 94 to 270 s each on 16 vCPUs (AMD EPYC, Intel Xeon).", "rev-vdW-DF2 single point on a slab in our DFT code, with a search for lower electronic states, 3 runs (156 atoms): 71 to 871 s each on 16 vCPUs (AMD EPYC, Intel Xeon).", "a search for a fragment's poses with the learned potential PET-MAD (171 atoms): 2,163 s on 16 vCPUs (Intel Xeon).", "a search for a step's saddles with the learned potential PET-MAD, 4 runs (171 to 183 atoms): 1,279 to 5,456 s each on 16 vCPUs (AMD EPYC, Intel Xeon).", "a search for a fragment's poses among spectators with the learned potential PET-MAD (183 atoms): 1,728 s on 16 vCPUs (Intel Xeon).", "rev-vdW-DF2 search for a saddle and its ends in our DFT code, with the learned potential PET-MAD choosing the steps, 3 runs (183 atoms): 9,596 to 23,641 s each on 16 vCPUs (AMD EPYC, Intel Xeon).", "r²SCAN+rVV10 single point on a slab in our DFT code, with a search for lower electronic states (156 atoms): 331 s on 16 vCPUs (AMD EPYC).", "optB88-vdW single point on a slab in our DFT code, with a search for lower electronic states (156 atoms): 120 s on 16 vCPUs (AMD EPYC).", "RPBE single point on a slab in our DFT code, with a search for lower electronic states (156 atoms): 96 s on 16 vCPUs (AMD EPYC).", "rev-vdW-DF2 relaxation of a held top in our DFT code, with the learned potential PET-MAD choosing the steps, 3 runs (183 atoms): 239 to 1,062 s each on 16 vCPUs (AMD EPYC).", "rev-vdW-DF2 single point on a slab in our DFT code, with a search for lower electronic states (183 atoms): 1,424 s on 32 vCPUs (AMD EPYC 9755).", "r²SCAN+rVV10 single point on a slab in our DFT code, with a search for lower electronic states (183 atoms): 2,068 s on 32 vCPUs (AMD EPYC 9755).", "optB88-vdW single point on a slab in our DFT code, with a search for lower electronic states (183 atoms): 1,135 s on 32 vCPUs (AMD EPYC 9755).", "RPBE single point on a slab in our DFT code, with a search for lower electronic states (183 atoms): 1,097 s on 32 vCPUs (AMD EPYC 9755).", "rev-vdW-DF2 force constants of an adsorbate by finite differences in our DFT code, 5 runs (183 atoms): 3,547 to 5,215 s each on 16 vCPUs (AMD EPYC 9755, Intel Xeon, Intel Xeon Platinum 8488C)."]}